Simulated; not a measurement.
{"film": "amorphous In–Ga–Zn oxide (In:Ga:Zn = 2:1:2)", "defect": "an oxygen vacancy", "method": "Plane-wave PAW DFT in VASP 6.6.1, with the potentials In_d, Ga_d_GW, Zn, O and H, at 450 eV, in a periodic amorphous cell of about 72 metal atoms, made self-consistent at the one k-point (¼, ¼, ¼). Each run begins with a rough one in PBEsol, which in a charged cell gives a BRMIX warning, as it starts from neutral atoms. Every run is a single point at a structure that r²SCAN relaxed in our DFT code, in a cell that a learned potential had quenched. A defect's structure is a minimum from a search about one site. It needn't be the lowest there, nor its charge the stable one. The cell has one defect for about 100 O, and a uniform background cancels any charge. Its O are matched to the perfect film's by the least movement, which also names any vacant site, and a distance from the defect is from the nearest of that site and its H. r²SCAN and LAK are meta-GGAs, and HSE06 is a screened hybrid. A hyperfine coupling, as ESR or ENDOR sees it, is between the cell's one unpaired electron and a nucleus, with the atoms at rest, scalar relativity and no spin–orbit coupling. It has an isotropic (Fermi contact) part and a dipolar one, and its principal values include both. The core's polarisation is included for O, and left out for the metals. The nuclear g-factors are 5.586 for ¹H, −0.758 for ¹⁷O, 1.231 for ¹¹⁵In, 1.344 for ⁶⁹Ga and 0.350 for ⁶⁷Zn, from PySCF's table. An atom's spin is that within its own sphere, so the atoms' spins add up to less than one, and H's small sphere holds only about 37% of a neutral H atom's. The spread is the share of the atoms over which the spin lies, by the participation ratio of their spins' sizes. The pattern's standard deviation is that in field of all the ESR lines together, resolved splittings included, from the couplings of all the cell's In, Ga and H, taken as those isotopes, over all directions, at a g of 2 and in a much greater field. It isn't one line's width, and where one nucleus gives most of it, ESR may see separate lines. In, Ga and Zn count as bonded to O within 2.65, 2.35 and 2.5 Å, and to H within 2.45, 2.2 and 2.25, and H to O within 1.3.", "film's_making": "The film is modelled by 7 cubic, periodic and stoichiometric cells of 161 atoms, with no surface and no hydrogen of their own. A learned potential cooled each from a melt, at 10 K/ps from 1,900 to 700 K, at no pressure. 1 more of this film's cells was dropped for beginning to crystallise. r²SCAN relaxed the cells to zero pressure, though a cube keeps a shear stress of about 1 GPa, and aged them: it put a vacancy (neutral, and +2) or a proton at each O, or a hydride beside each metal atom, relaxed, undid that and relaxed again, and kept any form that was over 0.04 eV lower with no O–O or metal–metal bond. A wider search can still find lower ones. A sputtered or ALD film isn't made so, and its structure may differ.", "known_errors": "Such a form is almost never the stable one, and many sites have none. Of about 2,100, 99% lay over the mean of the two neighbouring charges in HSE06, and a neutral H atom by 1.7 to 3.2 eV. In eight small radicals in r²SCAN, each element's largest principal values were on average within 3% of those of PySCF with all electrons. In another, whose spin lies in a p orbital of O, r²SCAN's isotropic part there was 50% too large, and HSE06's 4%. At a Zn with spin in its d shell, the core's term that is left out can exceed the isotropic coupling. In six defects' cells in r²SCAN, four k-points moved the largest isotropic coupling by at most 3%, though in three the gap closed, so a larger cell, which wasn't tried, might not hold the electron so. LAK's and HSE06's values are at r²SCAN's structure, and would differ at their own. No second code has repeated a film.", "lab_check": "Against the largest principal values at ten nuclei, of interstitial Zn in ZnSe, H in CaF₂, muonium in MgO and the radicals ZnH, GaO and InO, HSE06's median miss was 5%, with eight within 30%, which passes our bars of 15% and three quarters. r²SCAN's was 5%, and LAK's 6%. But the only Ga and In among them, in GaO and InO, were 46 and 68% too small in HSE06, 30 and 44% in r²SCAN, and 10 and 12% in LAK. We found no measured coupling of a vacancy, or in a film.", "series": "Hyperfine couplings: oxygen vacancies in amorphous In–Ga–Zn oxide (In:Ga:Zn = 2:1:2)", "cell": {"name": "cell 4, site 146", "atoms_with_no_defect": "In28 Ga14 Zn28 O91", "side_Å": 12.72, "film's_density_g/cm³": 6.03}, "charge": "+1", "metals_about_the_vacant_site_in_the_perfect_film": "InGaZn", "atoms_within_4_Å_of_the_defect_or_described_below,_by_their_numbers_in_this_cell,_xyz_in_Å": "the vacant site: 0.00 0.00 0.00; Ga 40: -0.14 1.62 -0.68; Zn 62: 1.25 -0.08 1.37; In 2: -2.20 -0.91 -0.28; O 157: -1.95 1.11 -0.89; O 139: 1.29 -1.96 1.69; O 118: 0.69 1.66 -2.29; O 99: -1.18 -2.70 -0.08; O 95: -0.09 3.00 0.49; O 84: 0.87 0.99 2.94; O 135: -2.19 1.35 2.12; Zn 65: 0.19 -3.06 -1.32; Zn 66: -0.60 -2.73 1.86; O 80: 3.13 0.71 1.18; O 121: 2.26 -2.39 -1.15; O 122: -2.36 -1.22 -2.28; In 27: -0.51 2.57 2.50; Zn 51: -3.04 2.02 0.57; Zn 45: 1.92 0.37 -3.17; Ga 34: 2.26 -3.10 0.55; O 88: -1.62 -1.77 3.13; Zn 60: -0.74 4.86 0.47; In 9: 2.37 -2.88 3.60", "about_this_form": ["A wider search in r²SCAN has since found a lower form at this site and charge.", "The perfect film here is a lower form of the cell, to which the search for this defect led."], "electrons": "one more than O²⁻, OH⁻, H⁻ and H₂ need", "spin's_spread": {"r²SCAN": 0.06, "LAK": 0.06, "HSE06": 0.051}, "atom_with_the_most_spin_in_its_sphere": {"r²SCAN": "Ga 40", "LAK": "Ga 40", "HSE06": "Ga 40"}, "nuclei,_which_are_any_H_and_the_atoms_with_the_most_spin_or_contact_density": [{"nucleus": "⁶⁹Ga of atom 40", "neighbours": "O at 1.81, 1.81 and 1.89 Å; nearest metal Zn at 3.01 Å", "from_the_defect_Å": 1.77, "in_the_perfect_film": "O at 1.83, 1.83, 1.86 and 1.90 Å; nearest metal In at 3.02 Å", "moved_from_there_Å": 0.17, "spin_in_s,_p_and_d": {"r²SCAN": "0.039 0.067 0.015", "LAK": "0.038 0.065 0.014", "HSE06": "0.041 0.070 0.016"}, "isotropic_coupling_MHz": {"r²SCAN": 721, "LAK": 710, "HSE06": 758}, "principal_values_MHz": {"r²SCAN": [669, 674, 819], "LAK": [655, 659, 815], "HSE06": [704, 708, 860]}}, {"nucleus": "⁶⁷Zn of atom 62", "neighbours": "O at 1.91, 1.94 and 2.04 Å; nearest metal Ga at 3.01 Å", "from_the_defect_Å": 1.86, "in_the_perfect_film": "O at 1.90, 1.93, 1.96 and 2.09 Å; nearest metal In at 3.09 Å", "moved_from_there_Å": 0.12, "spin_in_s,_p_and_d": {"r²SCAN": "0.043 0.049 0.007", "LAK": "0.043 0.050 0.008", "HSE06": "0.045 0.049 0.007"}, "isotropic_coupling_MHz": {"r²SCAN": 193, "LAK": 186, "HSE06": 194}, "principal_values_MHz": {"r²SCAN": [182, 185, 211], "LAK": [175, 178, 206], "HSE06": [183, 185, 212]}}, {"nucleus": "¹⁷O of atom 157", "neighbours_(and_how_many_O_each_metal_has)": "Ga at 1.89 Å (3 O), Zn at 2.04 Å (4 O), In at 2.13 Å (4 O), In at 2.46 Å (6 O)", "from_the_defect_Å": 2.41, "in_the_perfect_film": "Ga at 1.90 Å (4 O), Zn at 1.99 Å (4 O), In at 2.23 Å (6 O), In at 2.27 Å (5 O)", "moved_from_there_Å": 0.33, "spin_in_s,_p_and_d": {"r²SCAN": "0.004 0.059 0.000", "LAK": "0.004 0.063 0.000", "HSE06": "0.005 0.059 0.000"}, "isotropic_coupling_MHz": {"r²SCAN": -36.3, "LAK": -38.6, "HSE06": -38.1}, "principal_values_MHz": {"r²SCAN": [-24.5, -24.6, -60.0], "LAK": [-26.8, -27.2, -61.9], "HSE06": [-26.0, -26.1, -62.3]}}, {"nucleus": "¹⁷O of atom 95", "neighbours_(and_how_many_O_each_metal_has)": "Ga at 1.81 Å (3 O), Zn at 1.97 Å (4 O), In at 2.10 Å (6 O)", "from_the_defect_Å": 3.04, "in_the_perfect_film": "Ga at 1.83 Å (4 O), Zn at 1.96 Å (4 O), In at 2.09 Å (6 O)", "moved_from_there_Å": 0.05, "spin_in_s,_p_and_d": {"r²SCAN": "0.004 0.049 0.000", "LAK": "0.004 0.051 0.000", "HSE06": "0.004 0.047 0.000"}, "isotropic_coupling_MHz": {"r²SCAN": -35.7, "LAK": -37.5, "HSE06": -36.2}, "principal_values_MHz": {"r²SCAN": [-25.6, -26.1, -55.5], "LAK": [-27.8, -28.0, -56.7], "HSE06": [-26.2, -26.9, -55.6]}}, {"nucleus": "⁶⁷Zn of atom 60", "neighbours": "O at 1.97, 1.97, 1.98 and 2.03 Å; nearest metal Ga at 2.91 Å", "from_the_defect_Å": 4.94, "in_the_perfect_film": "O at 1.96, 1.97, 1.98 and 2.03 Å; nearest metal Ga at 2.92 Å", "moved_from_there_Å": 0.02, "spin_in_s,_p_and_d": {"r²SCAN": "0.004 0.003 0.003", "LAK": "0.004 0.003 0.003", "HSE06": "0.004 0.003 0.002"}, "isotropic_coupling_MHz": {"r²SCAN": 16.9, "LAK": 16.0, "HSE06": 15.0}, "principal_values_MHz": {"r²SCAN": [15.6, 16.2, 18.7], "LAK": [14.8, 15.3, 17.9], "HSE06": [14.0, 14.3, 16.6]}}, {"nucleus": "¹¹⁵In of atom 9", "neighbours": "O at 2.11, 2.13, 2.13, 2.28, 2.32 and 2.38 Å; nearest metal Ga at 3.06 Å", "from_the_defect_Å": 5.18, "in_the_perfect_film": "O at 2.11, 2.14, 2.14, 2.26, 2.28 and 2.34 Å; nearest metal Ga at 3.04 Å", "moved_from_there_Å": 0.02, "spin_in_s,_p_and_d": {"r²SCAN": "0.001 0.001 0.000", "LAK": "0.001 0.001 0.000", "HSE06": "0.001 0.000 0.000"}, "isotropic_coupling_MHz": {"r²SCAN": 37.1, "LAK": 28.8, "HSE06": 29.8}, "principal_values_MHz": {"r²SCAN": [36.1, 36.3, 38.9], "LAK": [27.7, 27.9, 30.7], "HSE06": [28.9, 29.0, 31.5]}}], "ESR_pattern's_standard_deviation_mT": {"whole": {"r²SCAN": 30.0, "LAK": 29.3, "HSE06": 31.2}, "without_the_nucleus_that_adds_most": {"r²SCAN": 8.1, "LAK": 6.9, "HSE06": 7.1}}, "run_times": ["r²SCAN single point with spin, and hyperfine couplings, in VASP (160 atoms): 2,317 s on 16 vCPUs (AMD EPYC).", "LAK single point with spin, and hyperfine couplings, in VASP (160 atoms): 3,858 s on 16 vCPUs (AMD EPYC).", "HSE06 single point with spin, and hyperfine couplings, in VASP (160 atoms): 7,076 s on 32 vCPUs (AMD EPYC)."]}